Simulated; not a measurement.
{"formula": "Au8In2Al", "space_group": "C2/m", "property": "Bader charges", "method": {"name": "r²SCAN, with Bader's analysis of the density", "program": "our DFT code", "known_error": "In our tests on over 100 crystals, our DFT code's and VASP's mean charges of an element differed by 0.01 e in the median, and by about 0.3 e at most, in perchlorates, where our DFT code's match a calculation with all the electrons."}, "notes": ["Sites are numbered by element in the order of the structure's list, and are given only where an element's atoms differ by 0.05 e or more.", "A Bader charge is not an oxidation state: in a salt it's usually smaller, and in an alloy it also counts how the atoms share the space.", "Our own script averages the atoms' charges, and gives any maximum of the density on a bond between two like atoms of a non-metal or metalloid to those atoms.", "Electrons between the atoms, as in an electride, count as an atom's unless the density has a maximum there.", "The values leave out spin–orbit coupling."], "caution": "The crystal's structure or ground state is in some doubt; see the notes after the results.", "structure": {"cell": {"a": 16.811, "b": 4.289, "c": 5.889, "beta": 85.18}, "sites": [["Au", "4i", 0.0731, 0, 0.3646], ["Au", "4i", 0.1444, 0, 0.808], ["Au", "4i", 0.2459, 0, 0.1707], ["Au", "4i", 0.4672, 0, 0.243], ["In", "4i", 0.3251, 0, 0.5835], ["Al", "2a", 0, 0, 0]], "relaxed_in": "r²SCAN", "starting_structure": "a calculated one from the Alexandria database"}, "values": {"mean_charges_e": {"Au": -0.48, "In": 0.87, "Al": 2.11}, "charges_of_unlike_sites_e": {"Au1": -0.54, "Au2": -0.42, "Au3": -0.41, "Au4": -0.56}, "mean_basin_volumes_Å3": {"Au": 21.5, "In": 17.1, "Al": 5.4}}, "ground_state": {"method": "r²SCAN", "program": "our DFT code", "energy_above_hull_meV_per_atom": 27, "magnetic_order": "none"}, "notes_on_the_results": {"notes": ["The remaining notes are on the crystal's structure and ground state.", "The crystal's relaxation moved far from the starting structure.", "Another structure of this formula, one from Alexandria in space group Immm, lies 8 meV per atom below the crystal."]}, "run_times": {"this_property": ["Our DFT code, r²SCAN single point with Bader charges (11 atoms, 450 k-points): 21 s on 16 vCPUs (Intel Xeon)."]}}